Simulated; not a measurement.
{"formula": "BaPb3I8", "space_group": "R-3m", "property": "relaxed structure and formation energy", "method": {"name": "r²SCAN+rVV10", "program": "dft", "known_error": "On layered crystals in our tests, it missed measured formation enthalpies by 0.08 eV per atom and volumes by 1.9% on average. Its competing phases and elements may have used any of our builds. Put on one zero, their energies agreed within 0.13 meV per atom in nine of ten, but about one magnetic run in fifty ended in another state."}, "notes": ["A learned potential took the relaxation's first steps, and DFT finished it. No distortion of lower symmetry was looked for, except any that an order of spins or orbitals brings, so the crystal may be unstable against one.", "The values with spin–orbit coupling rest on a further run, with no atom moved. All the others leave it out. In our tests on four compounds of Pb, formation energies lay 0.12 eV per atom below measured enthalpies on average without the coupling, and 0.03 below with it.", "The hull is built from a list of measured and predicted phases of these elements, in the same method. Most of those were relaxed by a learned potential and then loosely by DFT, which in a few left the potential's cell as it was.", "Without spin–orbit coupling, which lowers free atoms of Tl, Pb, Bi and Po, the cohesive energy is too high.", "A label such as Pb1 counts that element's sites, in the structure's order.", "The formation energy is relative to bcc Ba, fcc Pb and solid I₂.", "Without spin–orbit coupling, the gap in r²SCAN+rVV10 of a halide of Tl or Pb is typically about 10% too narrow.", "With spin–orbit coupling a gap in r²SCAN+rVV10 is usually too narrow, so it needn't be nearer the real one than the gap without."], "structure": {"cell": {"a": 4.689, "c": 84.007}, "sites": [["Ba", "3a", 0, 0, 0], ["Pb", "3b", 0, 0, 0.5], ["Pb", "6c", 0, 0, 0.4184], ["I", "6c", 0, 0, 0.0636], ["I", "6c", 0, 0, 0.1451], ["I", "6c", 0, 0, 0.2267], ["I", "6c", 0, 0, 0.309]], "relaxed_in": "r²SCAN+rVV10", "before_relaxation": {"source": "a calculated one, made by putting other elements into a structure from the Materials Project or the Crystallography Open Database and relaxing it with the learned potential PET-OMat", "space_group": "R-3m", "cell": {"a": 4.811, "c": 91.634}, "sites": [["Ba", "3a", 0, 0, 0], ["Pb", "3b", 0, 0, 0.5], ["Pb", "6c", 0, 0, 0.4174], ["I", "6c", 0, 0, 0.0645], ["I", "6c", 0, 0, 0.1472], ["I", "6c", 0, 0, 0.2299], ["I", "6c", 0, 0, 0.3113]]}}, "values": {"formation_energy_eV_per_atom": -1.031, "energy_above_hull_meV_per_atom": 42, "cohesive_energy_eV_per_atom": 2.96, "band_gap_eV": 2.57, "gap_is_direct": false, "least_direct_gap_eV": 2.6, "density_g_per_cm3": 5.52, "volume_Å3_per_atom": 44.44, "magnetic_order": "none", "formation_energy_with_spin_orbit_eV_per_atom": -0.96, "band_gap_with_spin_orbit_eV": 1.79, "least_direct_gap_with_spin_orbit_eV": 1.79, "dimensions_of_bonding": 2, "is_polar": false, "nearest_neighbours_Å": {"Pb–I": 3.26, "Ba–I": 3.39}, "neighbours": {"Ba": "6 I at 3.39 Å [BaI₆ octahedron]", "Pb1 and Pb2": "6 I at 3.26 Å [PbI₆ octahedron]", "I1, I2 and I3": "3 Pb at 3.26 Å", "I4": "3 Ba at 3.39 Å"}, "lowest_mixture_of_other_formulas": [{"formula": "PbI2", "space_group": "P6_3mc", "share_of_atoms": 0.75, "formation_energy_eV_per_atom": -0.732, "structure_is_from": "the Materials Project"}, {"formula": "BaI2", "space_group": "Pnma", "share_of_atoms": 0.25, "formation_energy_eV_per_atom": -2.096, "structure_is_from": "the Materials Project"}], "energy_above_that_mixture_meV_per_atom": 42}, "notes_on_the_results": {"notes": ["Through its 6 I, Ba shares edges with 6 Ba. Through its 6 I, each Pb shares edges with 6 Pb.", "The strongest bonds, judged by their lengths, form layers, and the shortest contact between those is I–I at 4.22 Å.", "Another structure of this formula, one from Alexandria in space group R-3m too but with its atoms arranged differently, lies 8 meV per atom below the crystal. That structure has a formation energy of −1.039 eV per atom and 44.8 Å³ per atom, and is listed with 12 atoms in its primitive cell. On its own mesh of k-points, that structure's gap is 2.9 eV in r²SCAN+rVV10.", "No moments survive from a start with parallel spins.", "The band gap is indirect, from a point near k = (0.32, 0.34, 1) to the zone-boundary point k = (0, 0, 1.5). The least direct gap lies at the zone-boundary point k = (0, 0, 1.5). Here k is in the reciprocal axes of the conventional cell."]}, "run_times": {"relaxation_and_ground_state": ["r²SCAN+rVV10 single point, 2 runs (12 atoms, 25 k-points): 14 s and 26 s (spin-polarised) on 4 vCPUs (Intel Xeon).", "r²SCAN+rVV10 relaxation, 2 runs (12 atoms): 11 s (25 k-points, 6 steps) and 11 s (100 k-points, 2 steps) on 16 vCPUs (Intel Xeon).", "r²SCAN+rVV10 single point with band energies (12 atoms, 25 k-points, bands at 25 k-points): 10 s on 16 vCPUs (Intel Xeon).", "r²SCAN+rVV10 single point with band energies (12 atoms, 25 k-points, bands at 14 k-points): 24 s on 4 vCPUs (Intel Xeon).", "r²SCAN+rVV10+SOC single point with band energies, 2 runs (12 atoms, 25 k-points): 19 s (bands at 8 k-points) and 31 s (with a search for the band edges over many further k-points) on 16 vCPUs (Intel Xeon).", "Together these used 26 vCPU-minutes."]}}